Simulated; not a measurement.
{"formula": "BiMgMnO6", "space_group": "P-1", "property": "electronic permittivity and Born charges", "method": {"name": "HSE06 perturbation theory, with the ions held, on the structure from r²SCAN, in its magnetic order", "program": "dft", "known_error": "In our tests of HSE06 on 15 magnetic insulators, beside four in which it gave no value or didn't finish, the electronic permittivity was typically 6% from the measured one, and no crystal's mean error was much over 10%, except in two compounds of Eu, whose values were 20 and 51% too high."}, "notes": ["The indices and the reflectance, at normal incidence, hold well below the gap and above the vibrations, and the polarisability is by Clausius and Mossotti's relation. A single permittivity is a mean over directions, and the single index and the reflectance follow from the mean electronic permittivity. The principal indices are listed lowest first, and the birefringence is their spread.", "Tensors have x along a and y in the plane of a and b, and a Born tensor is that of the atom at its site's listed position, with a row for each direction of the field. An element's sites are numbered in the structure's order.", "The structure's stability wasn't tested in HSE06.", "The values leave out spin–orbit coupling.", "The remaining notes are on the crystal's structure and ground state.", "r²SCAN can choose the wrong magnetic order, or give one to a crystal that really has none."], "caution": "Some of these results are doubtful; see the notes after them.", "structure": {"cell": {"a": 5.194, "b": 9.063, "c": 9.821, "alpha": 65.13, "beta": 75.72, "gamma": 89.09}, "sites": [["Bi", "2i", 0.1127, 0.4565, 0.7543], ["Bi", "2i", 0.3759, 0.0381, 0.2532], ["Mg", "1a", 0, 0, 0], ["Mg", "1e", 0.5, 0.5, 0], ["Mg", "2i", 0.251, 0.2502, 0.5015], ["Mn", "2i", 0.1382, 0.789, 0.7493], ["Mn", "2i", 0.3726, 0.7112, 0.2508], ["O", "2i", 0.0139, 0.6978, 0.6369], ["O", "2i", 0.0151, 0.6535, 0.37], ["O", "2i", 0.0363, 0.9998, 0.6207], ["O", "2i", 0.2143, 0.8918, 0.8646], ["O", "2i", 0.2275, 0.5831, 0.8687], ["O", "2i", 0.23, 0.2674, 0.1237], ["O", "2i", 0.267, 0.235, 0.8789], ["O", "2i", 0.2785, 0.9163, 0.1303], ["O", "2i", 0.2907, 0.6129, 0.1307], ["O", "2i", 0.4685, 0.8004, 0.3724], ["O", "2i", 0.4735, 0.5026, 0.3807], ["O", "2i", 0.4894, 0.8458, 0.6296]], "relaxed_in": "r²SCAN", "starting_structure": "a calculated one from the Alexandria database"}, "values": {"electronic_permittivity": 10.9, "refractive_index": 3.31, "principal_refractive_indices": [2.455, 2.537, 4.512], "birefringence": 2.057, "reflectance_below_the_gap": 0.287, "electronic_polarisability_Å3_per_formula_unit": 18.5, "electronic_permittivity_tensor": [[6.66, 0.43, 2.12], [0.43, 7.27, 3.78], [2.12, 3.78, 18.9]], "born_charges_e": [{"site": "Bi1", "mean": 6.06, "tensor": [[5.19, -0.65, 0.75], [-0.75, 5.08, 0.86], [-3.58, -3.68, 7.91]]}, {"site": "Bi2", "mean": 6.0, "tensor": [[5.18, -0.24, 0.54], [-0.47, 5.01, 0.89], [-2.51, -2.95, 7.82]]}, {"site": "Mg1", "mean": 2.7, "tensor": [[2.35, 0.73, 0.77], [0.35, 3.34, -0.37], [1.29, 3.62, 2.41]]}, {"site": "Mg2", "mean": 2.23, "tensor": [[2.65, 0.09, 0.2], [0.13, 2.53, -0.43], [1.54, 1.33, 1.52]]}, {"site": "Mg3", "mean": 1.99, "tensor": [[2.61, 0.39, -0.86], [0.58, 2.95, -0.06], [1.86, 2.84, 0.4]]}, {"site": "Mn1", "mean": 4.01, "tensor": [[4.26, -1.43, 0.89], [-0.22, 2.55, 0.02], [-2.27, -8.84, 5.21]]}, {"site": "Mn2", "mean": 5.05, "tensor": [[4.54, 0.19, 0.36], [-0.59, 4.35, 1.17], [-2.4, -2.68, 6.24]]}, {"site": "O1", "mean": -2.29, "tensor": [[-1.54, -0.45, -0.51], [0.46, -3.43, -0.47], [2.23, -1.83, -1.9]]}, {"site": "O2", "mean": -2.45, "tensor": [[-2.91, -0.35, 0.6], [-0.33, -1.73, -0.55], [0.42, -0.65, -2.7]]}, {"site": "O3", "mean": -1.33, "tensor": [[-0.41, 0.94, 0.15], [1.69, -1.38, 0.13], [5.37, 3.07, -2.21]]}, {"site": "O4", "mean": -2.76, "tensor": [[-3.13, -0.5, -0.63], [-1.52, -2.22, -0.81], [-3.3, 0.18, -2.94]]}, {"site": "O5", "mean": -2.18, "tensor": [[-1.69, 0.85, -0.67], [0.6, -2.43, 0.46], [-0.07, 1.69, -2.4]]}, {"site": "O6", "mean": -0.11, "tensor": [[-2.18, 1.07, -0.22], [-0.36, 0.54, 1.62], [-0.64, 7.06, 1.33]]}, {"site": "O7", "mean": -3.23, "tensor": [[-2.59, 0.68, 0.12], [0.13, -0.78, -1.29], [0.33, 3.34, -6.31]]}, {"site": "O8", "mean": -2.41, "tensor": [[-1.62, 0.06, -0.72], [0.47, -2.97, 0.36], [-0.57, -0.57, -2.64]]}, {"site": "O9", "mean": -2.52, "tensor": [[-2.35, -0.58, -0.68], [-1.29, -2.48, -0.81], [-1.98, -0.32, -2.73]]}, {"site": "O10", "mean": -2.5, "tensor": [[-1.66, -1.06, -0.29], [-0.14, -3.26, -1.03], [0.51, -2.21, -2.59]]}, {"site": "O11", "mean": -2.0, "tensor": [[-1.38, 0.66, -0.14], [1.66, -1.52, -0.07], [4.37, 2.36, -3.11]]}, {"site": "O12", "mean": -1.8, "tensor": [[-2.83, 0.02, 0.84], [-0.14, -1.24, -0.03], [0.8, 0.7, -1.34]]}]}, "ground_state": {"method": "r²SCAN", "program": "dft", "energy_above_hull_meV_per_atom": 193, "magnetic_order": "ferrimagnetic"}, "notes_on_the_results": {"notes": ["For one entry of the Born tensor of the site Mn1, r²SCAN+U, on its own structure, gives −5.38 e and HSE06 gives −8.84 e. So large a difference is rare in our runs, and either calculation's Born charges may be far off, as may any figure that rests on them.", "Where the gap without exact exchange is narrow or closed, as it is here, HSE06's electronic permittivity can be far off. In our test on PbS, as HSE06 relaxed it, it was 24% too low.", "In HSE06, a Born charge on O is over +5 e in one direction, as in very few of our runs. So the electrons may be near an instability, and these values far off.", "The remaining notes are on the crystal's structure and ground state.", "The crystal's relaxation began in space group P-31c with 18 atoms in the primitive cell, and didn't keep that symmetry.", "Against the structure on which the magnetic orders were first compared, the lowest one's relaxation strains the crystal by up to 3.4% and shifts atoms by up to 0.14 Å.", "The ground state's band edges weren't searched for again with spin–orbit coupling, so its gap with that may be too wide.", "Without a U, the gap in r²SCAN of a compound with moments on an open d shell can be several times too narrow."]}, "run_times": {"this_property": ["HSE06 single point (36 atoms, 24 k-points, spin-polarised): 2.6 min on 16 vCPUs (Intel Xeon).", "HSE06 DFPT permittivity and Born charges with their ground state (36 atoms, 24 k-points, further k-points of its own for the field's response, spin-polarised): 55 min on 32 vCPUs (Intel Xeon).", "Together these used 30 vCPU-hours."]}}